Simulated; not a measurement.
{"material": "amorphous Ge₁₉In₁₆As₅Se₆₀", "family": "selector and phase-change alloys", "design": {"base": "Se", "second": "As", "second_percent": 5, "third": "In", "third_percent": 16, "fourth": "Ge", "fourth_percent": 19}, "nominal_atomic_percent": {"As": 5.0, "Ge": 19.0, "In": 16.0, "Se": 60.0}, "method": "One cell of this glass, which learned potentials quenched from the melt and DFT then relaxed. One cell's values scatter about the glass's. The melts were cooled under a load, which was chosen to bring six trial glasses near their measured densities. So fast a quench leaves more disorder than a real glass has, and the composition may really crystallise or unmix. VASP then calculated the cells in r²SCAN+rVV10 at one k-point, without spin. A learned potential proposes how the ions follow a strain or a field, and directions in which it slides are pinned. That can leave one cell's modulus a fifth too high. The moduli are Voigt's averages, an upper bound. Neighbours are counted within 0.4 Å of the sum of their covalent radii but not across four-membered rings, and their means are over the atoms. The mean bond length averages each kind of bond's median. The formation energy is from the elements' crystals and molecules, with no correction. The electrons' responses are plain r²SCAN's. The spectrum is of independent electrons on a finer mesh, with the empty bands raised by HSE06's shift. Tauc's line is fitted where α is 100,000 to 400,000 per cm. The index is at 1550 nm, from that spectrum alone. The index leaves out the defects' absorption, below the Tauc gap or under 0.25 eV in r²SCAN. A nearly gapless cell's index can be a fifth from the others'.", "check_against_measurements": {"summary": "Against measurements on chalcogenide films and glasses, this method's mean error, and its root-mean-square error in a change, were: density 3% low and 4% (32 cases, and 1 with no value); Young's modulus 14% low and 20% (32 cases); index 7% high and 11% (18 cases); dielectric constant κ 4% high and 24% (8 cases, and 2 with no value); Tauc gap 22% low and 29% (27 cases). Over amorphous materials of all sorts, they were 1% high and 2% for 50 bond lengths, and 1% high and 13% for 53 coordination numbers. Between like materials the Tauc gap did no better than predicting no change. There were too few cases to judge dielectric constant κ. No formation energy or thermal conductivity was compared.", "properties": {"density": {"bar": "met", "least_change_taken_as_resolved": "10%"}, "Young's modulus": {"bar": "missed, with an error in a change of 20%, against a bar of 13% and 44% for predicting no change", "least_change_taken_as_resolved": "22%"}, "refractive index": {"bar": "missed, with an error in a change of 11%, against a bar of 3.5% and 22% for predicting no change", "least_change_taken_as_resolved": "13%"}, "mean bond length": {"bar": "missed, with an error in a change of 2.7% among films, against a bar of 2% and 22% for predicting no change", "least_change_taken_as_resolved": "4%"}, "mean coordination number": {"bar": "missed, with an error in a change of 13% (15% among films), against a bar of 10% and 69% for predicting no change", "least_change_taken_as_resolved": "17%"}}, "failed": {"Tauc gap, between like materials": "an error in a change of 29%, against a bar of 9% and 24% for predicting no change"}}, "atoms_in_the_cell": {"As": 5, "Ge": 19, "In": 17, "Se": 61}, "density_g_per_cm3": 4.978, "youngs_modulus_gpa": 25.906, "mean_coordination": 3.176, "mean_bond_length_angstrom": 2.572, "formation_energy_ev_per_atom": -0.341, "static_dielectric_constant": 13.791, "refractive_index": 2.819, "tauc_gap_ev": 1.282, "bulk_modulus_gpa": 21.131, "shear_modulus_gpa": 9.997, "electronic_dielectric_constant": 7.695, "hse06_gap_between_levels_at_gamma_ev": 1.581, "failures": [], "structure_from_the_learned_potential": {"cubic_cell_side_angstrom": 14.067, "positions_angstrom": {"As": [[12.356, 7.174, 7.854], [10.477, 5.916, 13.383], [1.956, 10.729, 8.047], [1.959, 9.382, 2.93], [6.401, 11.053, 5.951]], "Ge": [[8.622, 11.656, 10.396], [8.213, 13.631, 0.994], [3.569, 0.691, 1.179], [3.427, 5.857, 6.889], [1.856, 8.263, 7.96], [8.049, 5.902, 2.305], [13.834, 4.096, 12.214], [2.853, 11.109, 5.796], [0.976, 6.914, 0.724], [2.383, 1.764, 4.6], [11.355, 12.51, 1.206], [13.266, 9.063, 6.305], [10.893, 3.832, 2.452], [10.435, 10.213, 12.751], [6.041, 0.218, 4.266], [9.222, 12.811, 4.337], [3.439, 11.018, 11.503], [9.124, 5.51, 9.974], [5.274, 3.492, 5.819]], "In": [[4.071, 8.455, 0.375], [4.182, 13.52, 8.504], [0.556, 2.678, 1.553], [11.612, 0.153, 6.925], [7.415, 6.737, 6.805], [6.64, 9.944, 12.979], [11.577, 3.069, 8.864], [6.785, 3.004, 9.152], [5.816, 0.604, 12.026], [10.149, 10.182, 7.179], [6.974, 3.976, 13.33], [0.323, 10.148, 13.585], [0.482, 1.336, 8.158], [2.466, 2.241, 12.264], [12.778, 10.03, 10.168], [13.125, 3.034, 5.208], [10.341, 6.851, 4.7]], "Se": [[12.726, 11.101, 7.674], [11.449, 12.524, 3.618], [4.588, 8.721, 11.848], [6.37, 9.187, 1.28], [7.624, 11.098, 3.861], [6.701, 5.775, 9.176], [4.858, 2.462, 3.738], [8.764, 3.934, 3.468], [12.328, 0.578, 9.438], [3.319, 3.026, 0.673], [12.215, 1.924, 2.843], [6.037, 5.349, 1.297], [14.013, 0.294, 5.827], [3.659, 13.329, 5.976], [3.055, 6.431, 1.661], [5.265, 3.23, 11.377], [9.158, 2.989, 10.231], [4.651, 9.657, 5.067], [11.231, 9.31, 4.912], [5.268, 5.895, 5.316], [10.738, 8.4, 9.122], [13.563, 5.065, 0.423], [1.061, 11.199, 4.228], [8.659, 9.261, 11.437], [8.273, 6.009, 12.321], [2.285, 0.615, 9.796], [1.578, 7.037, 5.928], [12.225, 5.468, 3.589], [1.826, 4.5, 11.203], [12.046, 4.848, 10.889], [10.405, 0.281, 0.132], [10.694, 2.532, 6.358], [7.221, 2.591, 6.599], [0.916, 11.249, 11.201], [13.906, 1.833, 13.028], [13.595, 12.375, 0.663], [0.094, 7.626, 9.446], [6.885, 1.556, 0.172], [7.902, 7.573, 4.0], [1.608, 0.354, 2.502], [9.774, 7.159, 1.257], [6.441, 0.21, 9.462], [13.974, 3.842, 7.667], [4.165, 10.864, 9.01], [8.485, 0.784, 3.428], [7.528, 9.398, 7.404], [11.014, 12.026, 11.347], [5.141, 13.29, 2.143], [12.232, 8.732, 12.619], [10.426, 3.642, 0.104], [1.27, 3.905, 3.876], [9.911, 10.61, 0.94], [13.889, 8.518, 2.144], [9.765, 5.728, 6.912], [2.653, 10.643, 0.963], [3.425, 3.507, 7.341], [3.817, 7.18, 8.797], [3.397, 13.893, 12.969], [1.307, 7.81, 12.698], [7.341, 12.394, 12.45], [9.367, 12.8, 6.753]]}}, "structure_relaxed_by_dft": {"cubic_cell_side_angstrom": 14.167, "positions_angstrom": {"As": [[12.412, 7.195, 8.027], [10.541, 6.002, 13.457], [1.976, 10.778, 8.092], [1.97, 9.454, 2.977], [6.447, 11.087, 5.99]], "Ge": [[8.709, 11.664, 10.486], [8.218, 13.71, 1.101], [3.553, 0.734, 1.185], [3.425, 5.862, 6.937], [1.888, 8.304, 8.076], [8.104, 5.97, 2.318], [13.946, 4.145, 12.247], [2.861, 11.199, 5.839], [0.985, 6.958, 0.784], [2.402, 1.745, 4.557], [11.387, 12.679, 1.187], [13.368, 9.048, 6.468], [10.999, 3.916, 2.464], [10.568, 10.312, 12.856], [6.026, 0.193, 4.317], [9.249, 12.921, 4.377], [3.534, 11.166, 11.519], [9.244, 5.406, 9.976], [5.292, 3.468, 5.852]], "In": [[3.955, 8.497, 0.252], [4.145, 13.624, 8.598], [0.551, 2.746, 1.517], [11.685, 0.156, 6.915], [7.555, 6.684, 6.764], [6.704, 10.072, 13.189], [11.651, 3.116, 8.858], [6.807, 2.982, 9.239], [5.856, 0.597, 12.172], [10.223, 10.191, 7.254], [7.239, 3.904, 13.503], [0.328, 10.252, 13.766], [0.474, 1.365, 8.213], [2.501, 2.272, 12.327], [12.931, 10.074, 10.262], [13.261, 2.987, 5.225], [10.468, 6.939, 4.637]], "Se": [[12.828, 11.133, 7.759], [11.465, 12.638, 3.611], [4.698, 8.902, 11.875], [6.226, 9.266, 1.342], [7.621, 11.225, 3.871], [6.833, 5.755, 9.169], [4.875, 2.436, 3.754], [8.901, 4.054, 3.541], [12.383, 0.589, 9.44], [3.326, 3.073, 0.655], [12.306, 1.985, 2.789], [6.144, 5.356, 1.248], [14.115, 0.306, 5.849], [3.642, 13.435, 6.046], [3.057, 6.5, 1.75], [5.41, 3.239, 11.57], [9.246, 2.886, 10.247], [4.646, 9.74, 5.098], [11.39, 9.384, 4.99], [5.278, 5.858, 5.357], [10.814, 8.455, 9.278], [13.649, 5.135, 0.375], [1.06, 11.278, 4.274], [8.742, 9.316, 11.633], [8.379, 5.974, 12.295], [2.227, 0.593, 9.915], [1.549, 7.081, 6.045], [12.367, 5.58, 3.479], [1.84, 4.524, 11.217], [12.127, 4.928, 10.944], [10.357, 0.335, 0.166], [10.794, 2.553, 6.308], [7.229, 2.553, 6.658], [1.002, 11.288, 11.352], [14.022, 1.89, 13.092], [13.592, 12.583, 0.52], [0.137, 7.704, 9.6], [6.882, 1.505, 0.295], [7.956, 7.623, 4.053], [1.576, 0.38, 2.483], [9.754, 7.27, 1.207], [6.421, 0.222, 9.557], [14.049, 3.879, 7.721], [4.207, 10.957, 9.039], [8.478, 0.81, 3.498], [7.567, 9.378, 7.368], [11.129, 12.097, 11.409], [5.078, 13.406, 2.193], [12.372, 8.825, 12.743], [10.405, 3.74, 0.111], [1.299, 3.906, 3.888], [10.025, 10.72, 0.939], [13.991, 8.63, 2.157], [10.015, 5.857, 6.924], [2.648, 10.737, 1.025], [3.456, 3.49, 7.384], [3.869, 7.184, 8.847], [3.407, 13.987, 13.099], [1.43, 7.888, 12.887], [7.427, 12.5, 12.517], [9.45, 12.868, 6.789]]}}, "run_times": ["melt and quench on a learned NEP in LAMMPS, and an anneal on PET-MAD-S 1.6, 6 runs (98 to 102 atoms): 917 to 1,437 s each on 4 vCPUs (AMD EPYC).", "r²SCAN+rVV10 relaxation in VASP, 6 runs (98 to 102 atoms): 378 to 1,406 s each on 16 vCPUs (AMD EPYC, Intel Xeon).", "r²SCAN response to a field in VASP, 4 runs (98 to 102 atoms): 1,190 to 2,074 s each on 16 vCPUs (AMD EPYC).", "r²SCAN+rVV10 force constants in VASP, 4 runs (98 to 102 atoms): 348 to 675 s each on 16 vCPUs (AMD EPYC).", "r²SCAN+rVV10 elastic constants in VASP, 6 runs (98 to 102 atoms): 698 to 1,066 s each on 16 vCPUs (AMD EPYC).", "HSE06 levels in VASP, 4 runs (98 to 102 atoms): 183 to 258 s each on 16 vCPUs (AMD EPYC, Intel Xeon).", "r²SCAN optical spectrum in VASP, 4 runs (98 to 102 atoms): 306 to 493 s each on 16 vCPUs (AMD EPYC, Intel Xeon)."]}